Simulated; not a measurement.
{"formula": "AuSb2H4F16", "space_group": "P-1", "property": "a calculation that gave no result", "of": {"calculation": "magnetocrystalline anisotropy", "settings": {"functional": "r2SCAN", "self-consistent": false}}, "method": {"name": "magnetocrystalline anisotropy, for the crystal as relaxed in r²SCAN+rVV10", "program": "dft"}, "notes": ["The remaining notes are on the crystal's structure and ground state.", "Without a U, the gap in r²SCAN+rVV10 of a compound with moments on an open d shell can be several times too narrow.", "With spin–orbit coupling a gap in r²SCAN+rVV10 is usually too narrow, so it needn't be nearer the real one than the gap without.", "r²SCAN+rVV10 can choose the wrong magnetic order, or give one to a crystal that really has none."], "caution": "The crystal's structure or ground state is in some doubt; see the notes after the results.", "structure": {"cell": {"a": 5.509, "b": 5.492, "c": 9.115, "alpha": 90.09, "beta": 84.5, "gamma": 87.93}, "sites": [["Au", "1a", 0, 0, 0], ["Sb", "2i", 0.4249, 0.2932, 0.7383], ["H", "2i", 0.0871, 0.2545, 0.462], ["H", "2i", 0.123, 0.2276, 0.2457], ["F", "2i", 0.0043, 0.7224, 0.6227], ["F", "2i", 0.1767, 0.233, 0.6109], ["F", "2i", 0.208, 0.1891, 0.1451], ["F", "2i", 0.1818, 0.4561, 0.8652], ["F", "2i", 0.3093, -0.0075, 0.8385], ["F", "2i", 0.3492, 0.6878, 0.1202], ["F", "2i", 0.3535, 0.9015, 0.3828], ["F", "2i", 0.4783, 0.4186, 0.3554]], "relaxed_in": "r²SCAN+rVV10", "starting_structure": "a measured one from the Crystallography Open Database"}, "ground_state": {"method": "r²SCAN+rVV10", "program": "dft", "energy_above_hull_meV_per_atom": 0, "magnetic_order": "ferromagnetic", "kind_of_order_is_decided_in_this_method": false}, "notes_on_the_results": {"notes": ["The anisotropy is not settled, since second variation couldn't be solved, and self-consistent runs alone aren't made for an order of so low a symmetry. The finest k-mesh has 36 points, with a smearing of 0.05 eV.", "The remaining notes are on the crystal's structure and ground state.", "Its volume ends 8% smaller and its cell's b ends 6% shorter than in the measured structure from which it began. The calculation leaves out thermal and zero-point expansion.", "The magnetic order is undecided, since the lowest states are too close to rank with confidence.", "The gap depends on the order: in r²SCAN+rVV10 and on the same k-points, another state, with opposed spins and no net moment, has a gap that is 0.08 eV wider."]}, "run_times": {"this_calculation": ["r²SCAN single point with force-theorem magnetic anisotropy, stopped by an error (23 atoms, 36 k-points, spin-polarised): 34 s on 16 vCPUs (AMD EPYC).", "r²SCAN single point (23 atoms, 36 k-points, spin-polarised): 21 s on 16 vCPUs (AMD EPYC).", "pymatgen, Ewald sums of magnetic dipoles: 1 s on 4 vCPUs (AMD EPYC).", "Together these used 15 vCPU-minutes."]}}